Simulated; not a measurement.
{"formula": "LaScPt2Zn", "space_group": "I-4m2", "property": "orbital make-up of the electronic states", "method": {"name": "r²SCAN, with Löwdin's projections of the states", "program": "our DFT code", "known_error": "In our tests on 61 crystals, our DFT code and VASP agreed within 0.05 eV on a centre and 1 point on a share nine times in ten, but another choice of orbitals often changes a share by 10 to 60% of itself, and typically moves a centre by 0.1 eV, or by 0.3 for an early metal's d and 0.7 for a metal's p."}, "notes": ["Our DFT code projects the states on free atoms' orbitals, made orthogonal by Löwdin's method, and our own script averages over energy, so counts and shares are approximate.", "A shell's centre is the mean energy of the middle 80% of its filled states, over all its element's atoms, and its marks are the means around their 10% and 90% points. Its count includes its share of the bonds, so a formally empty shell has one too.", "In our tests against measurement (in arXiv:1505.05245 and arXiv:2007.11150), r²SCAN put the d states of Zn and Cd 1.6 to 3.2 eV too high.", "Energies are from the Fermi level, and states are counted down to −12 eV, or −17 for La 5d, Sc 3d and Zn 3d. A shell may have gaps between its marks, so its centre is a mean and needn't be a level. Weight in a distant band can pull a mark far out, and the centre too.", "Densities of states are of both spins, and are converged to about 5%, except beside narrow peaks and in dips. Those at the Fermi level are averaged over about 0.1 eV, so beside a steep edge they take in its tail.", "The rest of the states lies in shells that aren't named, such as most elements' outer s, or in no orbital, as between the atoms. Most metals' empty p shells aren't projected on, so their neighbours' counts and shares take in part of that weight.", "The d shells of La and Sc are wide enough to take in part of the neighbours' states, so their weight in the filled states and at the Fermi level can be too high.", "The f shell of La is empty in the free atom, so its count is mixed in from other states, and its weight in the filled states and at the Fermi level depends much on the projection.", "These states are calculated without spin–orbit coupling, which would split Pt 5d."], "values": {"filled_shells": {"La 5d": {"electrons_per_atom": 2.2, "centre_eV": -2.76, "lower_mark_eV": -5.3, "upper_mark_eV": -0.3}, "La 4f": {"electrons_per_atom": 0.2, "centre_eV": -2.39, "lower_mark_eV": -4.4, "upper_mark_eV": -0.2}, "Sc 3d": {"electrons_per_atom": 1.9, "centre_eV": -2.6, "lower_mark_eV": -5.2, "upper_mark_eV": -0.2}, "Pt 5d": {"electrons_per_atom": 9.0, "centre_eV": -3.64, "lower_mark_eV": -4.8, "upper_mark_eV": -2.6}, "Zn 3d": {"electrons_per_atom": 10.0, "centre_eV": -7.36, "lower_mark_eV": -7.5, "upper_mark_eV": -7.0}}, "states_at_the_fermi_level_per_eV_per_atom": 0.75, "mean_states_per_eV_per_atom_in_ranges_from_the_fermi_level": {"−1.5 to 0 eV": 0.41, "−0.3 to 0 eV": 0.57, "0 to 0.3 eV": 0.69, "0 to 1.5 eV": 0.78}, "shares_at_the_fermi_level_percent": {"Sc 3d": 29, "La 5d": 26, "Pt 5d": 9, "La 4f": 3, "the rest": 33}, "states_at_the_fermi_level_per_eV_per_atom_of_its_element": {"La 5d": 0.96, "La 4f": 0.12, "Sc 3d": 1.08, "Pt 5d": 0.17, "Zn 3d": 0.008}}, "structure": {"cell": {"a": 4.094, "c": 12.432}, "sites": [["La", "2a", 0, 0, 0], ["Sc", "2c", 0, 0.5, 0.25], ["Pt", "4e", 0, 0, 0.3894], ["Zn", "2d", 0, 0.5, 0.75]], "relaxed_in": "r²SCAN", "starting_structure": "a calculated one from the Alexandria database"}, "ground_state": {"method": "r²SCAN", "program": "our DFT code", "energy_above_hull_meV_per_atom": 45, "magnetic_order": "none"}, "notes_on_the_results": {"notes": ["Within 1.5 eV of the Fermi level the density of states, per eV and atom and averaged over about 0.1 eV, is highest (1.29) at the upper end of that range. Within 1.5 eV of the Fermi level it is lowest (0.24) at −1.05 eV."]}, "run_times": {"this_property": ["Our DFT code, r²SCAN single point with density of states (5 atoms, 9×9×9 k-mesh, 17×17×17 k-mesh for the density of states): 22 s on 16 vCPUs (AMD EPYC)."]}}